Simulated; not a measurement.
{"formula": "Sr2ZnRhO6", "space_group": "P2_1/c", "property": "electronic permittivity and Born charges", "method": {"name": "HSE06 perturbation theory, with the ions held, on the structure from r²SCAN, in its magnetic order and averaged over that order's domains", "program": "dft", "known_error": "In our tests of HSE06 on 15 magnetic insulators, beside four in which it gave no value or didn't finish, the electronic permittivity was typically 6% from the measured one, and no crystal's mean error was much over 10%, except in two compounds of Eu, whose values were 20 and 51% too high, but no tested crystal had a moment on a 4d or 5d metal."}, "notes": ["The indices and the reflectance, at normal incidence, hold well below the gap and above the vibrations, and the polarisability is by Clausius and Mossotti's relation. A single permittivity is a mean over directions, and the single index and the reflectance follow from the mean electronic permittivity. The principal indices are listed lowest first, and the birefringence is their spread.", "Tensors have x along a and y in the plane of a and b, and a Born tensor is that of the atom at its site's listed position, with a row for each direction of the field. An element's sites are numbered in the structure's order.", "The structure's stability wasn't tested in HSE06.", "The remaining notes are on the crystal's structure and ground state.", "r²SCAN can choose the wrong magnetic order, or give one to a crystal that really has none."], "caution": "Some of these results are doubtful; see the notes after them.", "structure": {"cell": {"a": 5.596, "b": 5.562, "c": 9.65, "beta": 125.36}, "sites": [["Sr", "4e", 0.2528, 0.0212, 0.7498], ["Zn", "2a", 0, 0, 0], ["Rh", "2d", 0.5, 0, 0.5], ["O", "4e", 0.2047, 0.0048, 0.2582], ["O", "4e", 0.2622, 0.7168, 0.0281], ["O", "4e", 0.3124, 0.2314, 0.0275]], "relaxed_in": "r²SCAN", "starting_structure": "a calculated one from the Alexandria database"}, "values": {"electronic_permittivity": 7.43, "refractive_index": 2.73, "principal_refractive_indices": [2.704, 2.734, 2.738], "birefringence": 0.033, "reflectance_below_the_gap": 0.215, "electronic_polarisability_Å3_per_formula_unit": 19.9, "electronic_permittivity_tensor": [[7.32, 0, -0.03], [0, 7.5, 0], [-0.03, 0, 7.47]], "born_charges_e": [{"site": "Sr", "mean": 2.53, "tensor": [[2.56, -0.17, -0.16], [-0.17, 2.51, 0.09], [0.13, 0.17, 2.51]]}, {"site": "Zn", "mean": 4.07, "tensor": [[4.06, -0.3, 0.45], [0.29, 4.07, -0.01], [-0.44, 0.04, 4.08]]}, {"site": "Rh", "mean": 8.01, "tensor": [[7.87, -0.1, -0.22], [0.01, 8.11, -0.04], [0.16, -0.03, 8.04]]}, {"site": "O1", "mean": -2.87, "tensor": [[-2.1, 0.04, -0.49], [-0.06, -1.92, 0.05], [-0.57, 0.11, -4.58]]}, {"site": "O2", "mean": -2.83, "tensor": [[-3.52, 1.28, 0.29], [1.31, -2.99, -0.31], [0.34, -0.19, -1.98]]}, {"site": "O3", "mean": -2.87, "tensor": [[-2.91, -1.27, 0.25], [-1.33, -3.69, 0.39], [0.23, 0.26, -2.02]]}]}, "ground_state": {"method": "r²SCAN", "program": "dft", "energy_above_hull_meV_per_atom": 0, "magnetic_order": "antiferromagnetic"}, "notes_on_the_results": {"notes": ["Where the gap without exact exchange is narrow or closed, as it is here, HSE06's electronic permittivity can be far off.", "The remaining notes are on the crystal's structure and ground state.", "Without a U, the gap in r²SCAN of a compound with moments on an open d shell can be several times too narrow.", "The ground state leaves out spin–orbit coupling, which is strong on Rh, and can change or remove the moments, and with them the order and any gap."]}, "run_times": {"this_property": ["HSE06 single point (40 atoms, 16 k-points, spin-polarised): 2.9 min on 16 vCPUs (Intel Xeon).", "HSE06 DFPT permittivity and Born charges with their ground state (40 atoms, 16 k-points, further k-points of its own for the field's response, spin-polarised): 5.7 h on 32 vCPUs (Intel Xeon).", "Together these used 183 vCPU-hours."]}}